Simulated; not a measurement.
{"formula": "K2WBr4Cl2", "space_group": "C2/m", "property": "altermagnetism and spin splitting", "method": {"name": "r²SCAN+U+rVV10 (U = 3 eV on W)", "program": "dft", "known_error": "Its classing of a given order agreed with a second analysis for all 137 antiferromagnets in our tests, so it is as sure as the calculated order and structure."}, "notes": ["These values belong to the calculated collinear order, which may well not be the real one, and another order would have others.", "In the calculated order, spins are opposed in half of the W–W pairs at 7.05 Å and in half at 7.12 Å. The real crystal's pattern can be another.", "The values leave out spin–orbit coupling.", "The remaining notes are on the crystal's structure and ground state.", "The magnetic orders were compared without spin–orbit coupling, which is strong on W, and can change which is lowest.", "r²SCAN+U+rVV10 can choose the wrong magnetic order, or give one to a crystal that really has none."], "caution": "The crystal's structure or ground state is in some doubt; see the notes after the results.", "values": {"is_altermagnet": false, "largest_spin_moment_within_a_sphere_μB": 1.26}, "structure": {"cell": {"a": 12.202, "b": 7.336, "c": 7.517, "beta": 128.8}, "sites": [["K", "4i", 0.2487, 0, 0.7727], ["W", "2a", 0, 0, 0], ["Br", "8j", 0.0319, 0.2451, 0.2723], ["Cl", "4i", 0.2456, 0, 0.1948]], "relaxed_in": "r²SCAN+U+rVV10 (U = 3 eV on W)", "starting_structure": "a calculated one, made by putting other elements into a structure from the Materials Project or the Crystallography Open Database and relaxing it with the learned potential PET-OMat"}, "ground_state": {"method": "r²SCAN+U+rVV10", "program": "dft", "energy_above_hull_meV_per_atom": 1, "magnetic_order": "antiferromagnetic"}, "notes_on_the_results": {"notes": ["It isn't an altermagnet, since a translation takes one spin's atoms to the other's, which makes the two spins' bands the same at every k-point. None of the orders that were searched is one.", "The remaining notes are on the crystal's structure and ground state.", "The gap in r²SCAN+U+rVV10 may be too narrow, but a U on Mo or W can also open a gap in a crystal that is really a metal."]}}